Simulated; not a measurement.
{"film": "amorphous In₂O₃", "defect": "one added Cl", "series": "Added Cl atoms in amorphous In₂O₃, from site to site", "method": "Plane-wave PAW DFT in our DFT code, at the one k-point (¼, ¼, ¼) and at the film's own fixed lattice. r²SCAN found the structures, with the middle of a smooth cutoff at 330 eV in the searches and then at 540 eV. HSE06, DD-PBE0 and HISS are single points at those structures, at 510 eV. DD-PBE0 has 1/ε∞ = 0.243 of exact exchange, by the film's calculated ε∞, and HISS is a double range-separated hybrid. An even number of electrons was relaxed without spin, and then tested for a lower magnetic state in r²SCAN, but not in the hybrids. \"HSE06, relaxed\" is no single point, but has each structure converged again in HSE06. At each charge DFT relaxed starting structures about the site. Where a first round of those gave a form of the wanted sort, with an even number of electrons, a learned potential proposed more. The lowest form of that sort was taken, which needn't be the lowest in the cell. Where hops were searched, it then settled, step by step, into any lower minimum that it reaches with its charge kept, either over less than 0.2 eV or, if that minimum is no hop away, by a way no higher than its lowest hop. The film wasn't annealed about it. Only the ion Cl⁻ was searched, between the film's atoms or in the place of an O that it pushes out. The first starts lay within about 3.5 Å of the chosen O, and were followed wherever they relaxed to. A formation energy has the Fermi level at the same method's conduction edge, counts Cl from ½Cl₂ at rest, and has Kumagai and Oba's correction for a charge's images. The edges are from a 2×2×2 mesh through Γ. Electrons that spread over more than a quarter of the atoms are the band's, and give no value. Atoms' charges and spins, lengths and harmonic wavenumbers are r²SCAN's, the last with all but the defect's own atoms held. A free energy adds the ideal gases, those atoms' modes and an O₂'s spin states, less the chosen O's three modes for each O of the film that those atoms include or replace, and no other change in the film's vibrations or edges. To see whether the glass itself had relaxed, each of r²SCAN's forms was undone and relaxed, which can miss a gain. A form one hop away wasn't, and may include one. It's the end of a hop that was recorded, and others may end lower. In, Ga and Zn count as bonded to O, F or N within 2.65, 2.35 and 2.5 Å, and to Cl within 0.35 more. Two anions are bonded within 2.1 Å, or 2.3 with Cl. A metal's count of O leaves out an added O₂. Its bond to O is broken or made if it passes that length by 0.15 Å on both sides. Coordinates are in Å from the middle of the defect's anions, or from the O that has most of a lone hole, as are a form's distances to the chosen site and to other forms. The film's change leaves out any atom that is added or taken out, with its bonds.", "film's_making": "The film is modelled by 7 cubic, periodic and stoichiometric cells of 180 atoms, with no surface and no hydrogen of their own. A learned potential cooled each from a melt, at 30 K/ps from 1,900 to 700 K, at no pressure. Most compositions were cooled more slowly, but those like this one then tend to crystallise. 5 more of this film's cells were dropped for beginning to crystallise. r²SCAN relaxed the cells to zero pressure, though a cube keeps a shear stress of about 1 GPa, and aged them: it put a vacancy (neutral, and +2) or a proton at each O, or a hydride beside each metal atom, relaxed, undid that and relaxed again, and kept any form that was over 0.04 eV lower with no O–O or metal–metal bond. A wider search can still find lower ones. A sputtered or ALD film isn't made so, and its structure may differ.", "known_errors": "At 30 sites of ten such defects in three compositions, r²SCAN's search was repeated with up to twice the starts and other random shakes. Of their 55 forms, 51 kept their energy within 0.05 eV. The other four differed by 0.3 to 0.5 eV (20 to 35% of r²SCAN's mean gap), two each way, so a search can miss a lower form. In cells four times as large, relaxed again in r²SCAN at the lower cutoff and with no new search, 55 formation energies moved by 0.13 eV, and 39 levels by 0.12 (root mean squares; both about 9% of that gap). Those of charged added O, of two holes and of two trapped electrons moved by up to 0.5. At the same structures, 16 r²SCAN levels differed in VASP by 0.04 eV, and 47 formation energies by 0.08 (root mean squares; 3 and 6% of that gap).", "lab_check": "No energy or level of this defect in an amorphous film was compared with a measurement, so those and their trends with composition are unchecked. In crystals, the enthalpies of making ZnCl₂, GaCl₃ and InCl₃ from their metals' oxides and Cl₂, with O₂ given off, were compared with measured ones, at 298 K and with r²SCAN's harmonic modes. HSE06's were 0.06 eV off for each Cl (a root mean square; 25% of these small enthalpies), within our bar of 0.2 eV, r²SCAN's 28%, DD-PBE0's 24% and HISS's 9%. HSE06's changes between metals were off by 12% of the measured changes, within our bar of 50%. None has dispersion, which would lower these open crystals, so errors may cancel there. HSE06's gap of amorphous InGaZnO₄ is 21% under measured ones, and DD-PBE0's and HISS's are 8 to 9% over.", "cell": {"atoms": "In72 O108", "side_Å": 13.44, "film's_density_g/cm³": 6.77}, "site": "cell 4, site 148, an O that was chosen at random, apart from its cell's others", "cell's_gap_eV": {"r²SCAN": 0.99, "HSE06": 1.93, "DD-PBE0": 2.55, "HISS": 2.83, "HSE06, relaxed": 2.04}, "calculated_static_permittivity_in_the_correction": 15.9, "charges": [{"charge": "−1", "starting_structures": "45", "it_is": "a chloride ion", "its_anions": [{"atom": "Cl", "its_metals_(and_how_many_O_each_has)": "In at 2.46 Å (5 O), In at 2.93 Å (5 O)", "Bader_charge_e": -0.66}], "from_the_chosen_site_Å": 3.51, "film's_change": {"furthest_move": "O by 3.45 Å", "move_over_0.5_Å": "8 O and 6 In", "bonds_broken": "12 In–O", "bonds_made": "15 In–O"}, "atoms_within_3.5_Å_xyz": "Cl 0.00 0.00 0.00; In -0.88 1.36 1.85; In -0.61 -2.87 0.14; O 0.78 0.26 -2.89; In -1.20 -0.42 -2.74; O -1.29 -2.03 1.88; O -1.35 -2.23 -1.69; O 2.57 0.17 1.79; O 1.98 2.40 -0.51; O -2.93 0.62 1.38; O -1.51 2.94 0.52; O 3.12 -1.08 -0.57; In 3.26 0.86 -0.13; O -2.73 0.76 -1.92; O 1.39 -3.16 0.20", "its_own_atoms'_wavenumbers_cm⁻¹": [263, 169, 134], "formation_energy_eV": {"r²SCAN": -0.21, "HSE06": -0.02, "DD-PBE0": -0.3, "HISS": -0.66, "HSE06, relaxed": -0.05}, "of_which_the_images'_correction_in_r²SCAN_eV": 0.1, "to_add_for_a_free_energy_eV": {"against": "1 bar of Cl₂"}}], "notes": ["At charge −1, this is the form into which it settled while its hops were searched, 0.23 eV under the first search's lowest in r²SCAN.", "At charge −1, the film doesn't go back once the defect is undone, but in r²SCAN stays 0.32 eV over where it began."], "note_on_the_runs": "A run of rough relaxations has up to four, with the time of all and the steps of the longest.", "run_times": ["rough r²SCAN relaxations of a search, in our DFT code, 16 runs (180 to 181 atoms): 71 to 1,423 s each on 4 vCPUs (AMD EPYC, Intel Xeon).", "relaxations with a learned potential, and not DFT (181 atoms): 9 s on one shared H100.", "r²SCAN relaxation and single point, in our DFT code, 4 runs (180 to 181 atoms): 191 to 468 s each on 8 vCPUs (AMD EPYC, Intel Xeon).", "single points in HSE06, DD-PBE0, HISS, with the search for lower states, in our DFT code, 2 runs (181 atoms): 43 to 65 s each on one H100.", "HSE06 relaxation and single point, in our DFT code, 2 runs (181 atoms): 24 to 34 s each on one H100.", "r²SCAN force constants by finite differences, in our DFT code, 3 runs (180 to 181 atoms): 216 to 356 s each on 8 vCPUs (AMD EPYC).", "the molecule Cl₂ in each method, with its modes, in our DFT code (2 atoms): 307 s on 8 vCPUs (Intel Xeon).", "rough r²SCAN relaxations of a search, in our DFT code (180 atoms): 16 s on one H200.", "r²SCAN relaxation and single point, in our DFT code (180 atoms): 17 s on one H200.", "single points in HSE06, DD-PBE0, HISS, with the search for lower states, in our DFT code (180 atoms): 40 s on one H200.", "HSE06 relaxation and single point, in our DFT code (180 atoms): 30 s on one H200.", "single points in r²SCAN, HSE06, DD-PBE0, HISS, with the search for lower states, in our DFT code (180 atoms): 139 s on one H200.", "single points in HSE06, with the search for lower states, in our DFT code (180 atoms): 42 s on one H200."]}